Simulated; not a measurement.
{"formula": "UH4I5", "space_group": "I4", "property": "orbital make-up of the electronic states", "method": {"name": "r²SCAN+rVV10, with Löwdin's projections of the states", "program": "our DFT code", "known_error": "In our tests on 61 crystals, our DFT code and VASP agreed within 0.05 eV on a centre and 1 point on a share nine times in ten, but another choice of orbitals often changes a share by 10 to 60% of itself, and typically moves a centre by 0.1 eV, or by 0.3 for an early metal's d and 0.7 for a metal's p."}, "notes": ["Our DFT code projects the states on free atoms' orbitals, made orthogonal by Löwdin's method, and our own script averages over energy, so counts and shares are approximate.", "A shell's centre is the mean energy of the middle 80% of its filled states, over all its element's atoms, and its marks are the means around their 10% and 90% points. Its count includes its share of the bonds, so a formally empty shell has one too.", "Energies are from the valence-band top, and states are counted down to −12 eV, or −17 for U 6d and I 5p. A shell may have gaps between its marks, so its centre is a mean and needn't be a level. Weight in a distant band can pull a mark far out, and the centre too.", "In reality the 5f states of U are much changed by spin–orbit coupling and by correlation, which are left out, so their figures are only a rough guide.", "The shares of the highest filled and the lowest empty state are means over any states that are degenerate with them. Those within 0.3 eV can differ, since a flatter band nearby can outweigh that state.", "The rest of the states lies in shells that aren't named, such as most elements' outer s, or in no orbital, as between the atoms. Most metals' empty p shells aren't projected on, so their neighbours' counts and shares take in part of that weight.", "The d shell of U is wide enough to take in part of the neighbours' states, so its weight in the filled states can be too high.", "These states are calculated without spin–orbit coupling, which would split I 5p.", "The remaining notes are on the crystal's structure and ground state.", "A partly filled 5f shell has several states in r²SCAN, and a calculation can end in one that is up to 0.1 eV per atom above the lowest, with another gap and another ranking of the magnetic orders.", "The ground state's moments on uranium are the spins alone, without the orbital moments that spin–orbit coupling brings. The real moments on uranium, and their order, may be quite different, or they may vanish.", "r²SCAN puts the filled 5f levels of uranium too high and the empty ones too low, so the real gap may be much wider than r²SCAN's, as it was by 1.5 to 2 eV in our tests of three dioxides.", "r²SCAN+rVV10 can choose the wrong magnetic order, or give one to a crystal that really has none."], "values": {"filled_shells": {"U 6d": {"electrons_per_atom": 2.7, "centre_eV": null, "lower_mark_eV": null, "upper_mark_eV": -1.4}, "U 5f": {"electrons_per_atom": 2.9, "centre_eV": -0.83, "lower_mark_eV": -1.6, "upper_mark_eV": -0.4}, "H 1s": {"electrons_per_atom": 1.0, "centre_eV": -4.39, "lower_mark_eV": -4.8, "upper_mark_eV": -3.9}, "I 5p": {"electrons_per_atom": 5.0, "centre_eV": -1.51, "lower_mark_eV": -2.7, "upper_mark_eV": -0.4}}, "shares_within_0.3_eV_of_the_valence_band_top_percent": {"I 5p": 96, "U 5f": 2, "H 1s": 1, "U 6d": 1}, "shares_within_0.3_eV_of_the_conduction_band_bottom_percent": {"U 5f": 77, "I 5p": 20, "U 6d": 1, "the rest": 2}, "shares_of_the_highest_filled_state_percent": {"I 5p": 98, "U 6d": 1, "H 1s": 1}, "shares_of_the_lowest_empty_state_percent": {"U 5f": 81, "I 5p": 15, "U 6d": 2, "the rest": 3}}, "structure": {"cell": {"a": 10.753, "c": 6.085}, "sites": [["U", "2a", 0, 0, 0], ["H", "8c", 0.0118, 0.4675, 0.2479], ["I", "2a", 0, 0, 0.4998], ["I", "8c", 0.1283, 0.2338, 0.9994]], "relaxed_in": "r²SCAN+rVV10", "starting_structure": "a calculated one from the Alexandria database"}, "ground_state": {"method": "r²SCAN+rVV10", "program": "our DFT code", "energy_above_hull_meV_per_atom": 64, "magnetic_order": "antiferromagnetic"}, "notes_on_the_results": {"notes": ["Part of U 6d lies far down, among the s bands, which pull its lower mark down to −11.7 eV, and can pull its centre too, which comes out at −3.44 eV, so neither is given as a value."]}, "run_times": {"this_property": ["Our DFT code, r²SCAN+rVV10 single point with density of states (20 atoms, 48 k-points, 384-point k-mesh for the density of states, spin-polarised): 13 min on 16 vCPUs (Intel Xeon)."]}}